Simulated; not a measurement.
{"formula": "C8H6N6O5", "space_group": "P-1", "property": "electric field gradients and quadrupole couplings", "method": {"name": "r²SCAN+rVV10", "program": "dft", "known_error": "In our tests on 74 crystals, 83 quadrupole couplings of various elements lay typically 10% from the measured ones, and within 25% four times in five, though small ones can be far off."}, "notes": ["The gradients are for atoms at rest. Vzz is the tensor's principal value of largest size. A coupling is the size of eQVzz/h, for the isotope's tabulated quadrupole moment Q (Stone, IAEA, INDC(NDS)-0833, 2021). A site's number counts its element's sites in the structure's order.", "Our tests had no ²H, and no ¹⁴N in a molecule. Where water or a CH₃, NH₃ or NH₄ group turns, a measured coupling is an average, and can be far smaller.", "The remaining notes are on the crystal's structure and ground state.", "In a crystal of molecules, the gap in r²SCAN+rVV10 was typically 35 to 45% narrower than by G₀W₀ in our tests."], "caution": "Some of these results are doubtful; see the notes after them.", "structure": {"cell": {"a": 6.81, "b": 8.408, "c": 10.165, "alpha": 84.6, "beta": 74.84, "gamma": 62.98}, "sites": [["C", "2i", 0.1449, 0.1446, 0.1828], ["C", "2i", 0.1536, 0.5549, 0.7209], ["C", "2i", 0.178, 0.0398, 0.2988], ["C", "2i", 0.1998, 0.0705, 0.0546], ["C", "2i", 0.2601, 0.1878, 0.4484], ["C", "2i", 0.2631, 0.8549, 0.2791], ["C", "2i", 0.2813, 0.887, 0.0428], ["C", "2i", 0.3111, 0.777, 0.1533], ["H", "2i", 0.1687, 0.1554, 0.9677], ["H", "2i", 0.209, 0.2145, 0.5577], ["H", "2i", 0.234, 0.3112, 0.3939], ["H", "2i", 0.2659, 0.597, 0.6473], ["H", "2i", 0.3746, 0.6344, 0.1416], ["H", "2i", 0.4369, 0.0898, 0.4171], ["O", "2i", 0.1167, 0.1144, 0.4223], ["O", "2i", 0.288, 0.5981, 0.3893], ["O", "2i", 0.3226, 0.9054, 0.8108], ["O", "2i", 0.3676, 0.7752, 0.4829], ["O", "2i", 0.3554, 0.6548, 0.9048], ["N", "2i", -0.0008, 0.4059, 0.8488], ["N", "2i", 0.0454, 0.3324, 0.1981], ["N", "2i", 0.1401, 0.43, 0.1177], ["N", "2i", 0.1841, 0.3908, 0.7492], ["N", "2i", 0.3086, 0.735, 0.3929], ["N", "2i", 0.3249, 0.8094, 0.9097]], "relaxed_in": "r²SCAN+rVV10", "starting_structure": "a measured one from the Crystallography Open Database"}, "values": {"sites": {"C1": {"Vzz_1e21_V_per_m2": -2.41, "asymmetry": 0.88}, "C2": {"Vzz_1e21_V_per_m2": -3.01, "asymmetry": 0.29}, "C3": {"Vzz_1e21_V_per_m2": -2.73, "asymmetry": 0.47}, "C4": {"Vzz_1e21_V_per_m2": 3.54, "asymmetry": 0.33}, "C5": {"Vzz_1e21_V_per_m2": 5.74, "asymmetry": 0.09}, "C6": {"Vzz_1e21_V_per_m2": -2.41, "asymmetry": 0.99}, "C7": {"Vzz_1e21_V_per_m2": -2.62, "asymmetry": 0.85}, "C8": {"Vzz_1e21_V_per_m2": 3.87, "asymmetry": 0.36}, "H1": {"Vzz_1e21_V_per_m2": 2.65, "asymmetry": 0.04, "isotope": "2H", "quadrupole_coupling_size_MHz": 0.183, "highest_NQR_line_MHz": 0.139}, "H2": {"Vzz_1e21_V_per_m2": 2.72, "asymmetry": 0.09, "isotope": "2H", "quadrupole_coupling_size_MHz": 0.188, "highest_NQR_line_MHz": 0.146}, "H3": {"Vzz_1e21_V_per_m2": 2.73, "asymmetry": 0.1, "isotope": "2H", "quadrupole_coupling_size_MHz": 0.188, "highest_NQR_line_MHz": 0.146}, "H4": {"Vzz_1e21_V_per_m2": 2.72, "asymmetry": 0.09, "isotope": "2H", "quadrupole_coupling_size_MHz": 0.188, "highest_NQR_line_MHz": 0.145}, "H5": {"Vzz_1e21_V_per_m2": 2.76, "asymmetry": 0.04, "isotope": "2H", "quadrupole_coupling_size_MHz": 0.191, "highest_NQR_line_MHz": 0.145}, "H6": {"Vzz_1e21_V_per_m2": 2.77, "asymmetry": 0.1, "isotope": "2H", "quadrupole_coupling_size_MHz": 0.191, "highest_NQR_line_MHz": 0.148}, "O1": {"Vzz_1e21_V_per_m2": -19.9, "asymmetry": 0.87, "isotope": "17O", "quadrupole_coupling_size_MHz": 12.3, "highest_NQR_line_MHz": 3.33}, "O2": {"Vzz_1e21_V_per_m2": -22.3, "asymmetry": 0.65, "isotope": "17O", "quadrupole_coupling_size_MHz": 13.8, "highest_NQR_line_MHz": 3.86}, "O3": {"Vzz_1e21_V_per_m2": -22.4, "asymmetry": 0.65, "isotope": "17O", "quadrupole_coupling_size_MHz": 13.9, "highest_NQR_line_MHz": 3.9}, "O4": {"Vzz_1e21_V_per_m2": -22.4, "asymmetry": 0.61, "isotope": "17O", "quadrupole_coupling_size_MHz": 13.9, "highest_NQR_line_MHz": 3.92}, "O5": {"Vzz_1e21_V_per_m2": -22.4, "asymmetry": 0.63, "isotope": "17O", "quadrupole_coupling_size_MHz": 13.9, "highest_NQR_line_MHz": 3.91}, "N1": {"Vzz_1e21_V_per_m2": -9.57, "asymmetry": 0.35, "Vzz_axis": "at 54° to its shortest bond (to N)", "isotope": "14N", "quadrupole_coupling_size_MHz": 4.73, "highest_NQR_line_MHz": 3.97}, "N2": {"Vzz_1e21_V_per_m2": -6.17, "asymmetry": 0.46, "Vzz_axis": "at 90° to its shortest bond (to C)", "isotope": "14N", "quadrupole_coupling_size_MHz": 3.05, "highest_NQR_line_MHz": 2.64}, "N3": {"Vzz_1e21_V_per_m2": -9.04, "asymmetry": 0.75, "Vzz_axis": "at 43° to its shortest bond (to N)", "isotope": "14N", "quadrupole_coupling_size_MHz": 4.47, "highest_NQR_line_MHz": 4.19}, "N4": {"Vzz_1e21_V_per_m2": -9.34, "asymmetry": 0.36, "Vzz_axis": "at 41° to its shortest bond (to C)", "isotope": "14N", "quadrupole_coupling_size_MHz": 4.61, "highest_NQR_line_MHz": 3.87}, "N5": {"Vzz_1e21_V_per_m2": -1.82, "asymmetry": 0.24, "Vzz_axis": "at 61° to its shortest bond (to O)", "isotope": "14N", "quadrupole_coupling_size_MHz": 0.901, "highest_NQR_line_MHz": 0.729}, "N6": {"Vzz_1e21_V_per_m2": -2.11, "asymmetry": 0.13, "Vzz_axis": "at 62° to its shortest bond (to O)", "isotope": "14N", "quadrupole_coupling_size_MHz": 1.04, "highest_NQR_line_MHz": 0.817}}}, "ground_state": {"method": "r²SCAN+rVV10", "program": "dft", "energy_above_hull_meV_per_atom": 567, "magnetic_order": "none"}, "notes_on_the_results": {"notes": ["By Löwdin's projections, N1's p orbital along the axis of Vzz holds 1.48 electrons, and the two across it 1.05 each on average; N3's p orbital along the axis of Vzz holds 1.47 electrons, and the two across it 1.05 each on average; N4's p orbital along the axis of Vzz holds 1.55 electrons, and the two across it 1.10 each on average. These counts move charge from anions to cations, so they compare only between sites with like neighbours, and to about 0.03 electron. In our tests such counts followed large changes of a gradient, but not always those of about 10%.", "Where the asymmetry is near 1, Vzz's sign and axis say little.", "The remaining notes are on the crystal's structure and ground state.", "Its volume ends 6% smaller than in the measured structure from which it began. The calculation leaves out thermal and zero-point expansion."]}, "run_times": {"this_property": ["r²SCAN+rVV10 single point with electric field gradients (50 atoms, 90 k-points): 43 s on 16 vCPUs (Intel Xeon).", "r²SCAN+rVV10 single point (50 atoms, 90 k-points): 54 s on 16 vCPUs (Intel Xeon).", "Together these used 26 vCPU-minutes."]}}